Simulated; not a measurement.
{"formula": "Ca2Ir4ZnGe3", "space_group": "P-4m2", "property": "relaxed structure and formation energy", "method": {"name": "r²SCAN", "program": "our DFT code", "known_error": "On alloys and other crystals with few anions or none in our tests, it missed measured formation enthalpies by 0.05 eV per atom and volumes by 1.5% on average. Its competing phases and elements may have used any of our builds. Put on one zero, their energies agreed within 0.13 meV per atom in nine of ten, but about one magnetic run in fifty ended in another state."}, "notes": ["A learned potential took the relaxation's first steps, and DFT finished it. No distortion of lower symmetry was looked for, except any that an order of spins or orbitals brings, so the crystal may be unstable against one.", "The values with spin–orbit coupling rest on a further run, with no atom moved. All the others leave it out. In our tests on six compounds, our DFT code and VASP differed by 0.01 eV per atom on average in the coupling's effect on the formation energy.", "The hull is built from a list of measured and predicted phases of these elements, in the same method. Most of those were relaxed by a learned potential and then loosely by DFT, which in a few left the potential's cell as it was.", "In our tests the cohesive energies of 22 transition metals missed by 0.4 eV per atom on average, and a compound carries its elements' errors in proportion.", "The states at the Fermi level are averaged over about 0.1 eV.", "A label such as Ir1 counts that element's sites, in the structure's order.", "The formation energy is relative to fcc Ca, fcc Ir, hcp Zn and diamond Ge.", "Our list of phases has no other structure of this formula, so none was compared."], "structure": {"cell": {"a": 4.175, "c": 10.234}, "sites": [["Ca", "2g", 0, 0.5, 0.2502], ["Ir", "1a", 0, 0, 0], ["Ir", "1b", 0.5, 0.5, 0], ["Ir", "2g", 0, 0.5, 0.634], ["Zn", "1c", 0.5, 0.5, 0.5], ["Ge", "1d", 0, 0, 0.5], ["Ge", "2g", 0, 0.5, 0.8715]], "relaxed_in": "r²SCAN", "before_relaxation": {"source": "a calculated one from the Alexandria database", "space_group": "P-4m2", "cell": {"a": 4.198, "c": 10.404}, "sites": [["Ca", "2g", 0, 0.5, 0.2498], ["Ir", "1a", 0, 0, 0], ["Ir", "1b", 0.5, 0.5, 0], ["Ir", "2g", 0, 0.5, 0.6356], ["Zn", "1c", 0.5, 0.5, 0.5], ["Ge", "1d", 0, 0, 0.5], ["Ge", "2g", 0, 0.5, 0.8713]]}}, "values": {"formation_energy_eV_per_atom": -0.668, "energy_above_hull_meV_per_atom": 0, "cohesive_energy_eV_per_atom": 5.25, "band_gap_eV": 0.0, "states_at_fermi_level_per_eV_per_atom": 0.33, "unenhanced_sommerfeld_coefficient_mJ_per_K2_per_mol_of_atoms": 0.78, "density_g_per_cm3": 10.54, "volume_Å3_per_atom": 17.84, "magnetic_order": "none", "formation_energy_with_spin_orbit_eV_per_atom": -0.646, "band_gap_with_spin_orbit_eV": 0.0, "states_at_fermi_level_with_spin_orbit_per_eV_per_atom": 0.35, "dimensions_of_bonding": 3, "is_polar": false, "nearest_neighbours_Å": {"Ir–Ge": 2.43, "Ir–Zn": 2.5, "Ca–Ir": 3.18}, "neighbours": {"Ca": "8 Ir (4 at 3.18 and 4 at 3.30 Å), 6 Ge (4 at 3.20 and 2 at 3.30 Å) and 2 Zn at 3.30 Å [1 more Ge at 3.88 Å]", "Ir1 and Ir2": "4 Ge at 2.47 Å, 4 Ir at 2.95 Å and 4 Ca at 3.30 Å", "Ir3": "3 Ge (1 at 2.43 and 2 at 2.50 Å), 2 Zn at 2.50 Å and 4 Ca at 3.18 Å", "Zn": "4 Ir at 2.50 Å, 4 Ge at 2.95 Å and 4 Ca at 3.30 Å [distorted cuboctahedron]", "Ge1": "4 Ir at 2.50 Å, 4 Zn at 2.95 Å and 4 Ca at 3.30 Å [distorted cuboctahedron]", "Ge2": "5 Ir (1 at 2.43 and 4 at 2.47 Å) and 4 Ca at 3.20 Å"}, "shortest_distances_of_other_pairs_Å": {"Ge–Ge": 3.95}, "lowest_mixture_of_other_formulas": [{"formula": "CaIr2Ge2", "space_group": "I4/mmm", "share_of_atoms": 0.75, "formation_energy_eV_per_atom": -0.736, "structure_is_from": "the Materials Project"}, {"formula": "Ca2Ir3Zn", "space_group": "Pmna", "share_of_atoms": 0.109, "formation_energy_eV_per_atom": -0.571, "structure_is_from": "our own calculations"}, {"formula": "CaIr2Zn3", "space_group": "P6/mmm", "share_of_atoms": 0.082, "formation_energy_eV_per_atom": -0.429, "structure_is_by_analogy": true}, {"formula": "Ir4Zn9", "space_group": "I4/mmm", "share_of_atoms": 0.059, "formation_energy_eV_per_atom": -0.305, "structure_is_from": "our own calculations"}], "energy_above_that_mixture_meV_per_atom": -1}, "notes_on_the_results": {"notes": ["The relaxed crystal is itself among the listed phases, one from Alexandria.", "No lower state came from starting with parallel or opposed spins."]}, "run_times": {"relaxation_and_ground_state": ["The learned potential PET-MAD, first guess at the structure, which DFT may not use (10 atoms): 13 s on 4 vCPUs (AMD EPYC).", "Our DFT code, r²SCAN single point, 8 runs (10 atoms): from 10 s (196 k-points, light settings) to 29 s (196 k-points, spin-polarised, light settings) on 4 vCPUs (AMD EPYC), summing to 2.6 min.", "Our DFT code, r²SCAN single point, 4 runs (20 atoms, spin-polarised, light settings): from 22 s (98 k-points) to 34 s (108 k-points) on 16 vCPUs, summing to 1.9 min.", "Our DFT code, r²SCAN relaxation (10 atoms, 256 k-points, 5 steps): 14 s on 16 vCPUs (AMD EPYC).", "Our DFT code, r²SCAN single point with band energies (10 atoms, 256 k-points, bands at 126 k-points): 21 s on 16 vCPUs (AMD EPYC).", "Our DFT code, r²SCAN single point with density of states (10 atoms, 147 k-points, 1,176-point k-mesh for the density of states): 52 s on 4 vCPUs (AMD EPYC).", "Our DFT code, r²SCAN+SOC single point with density of states (10 atoms, 147 k-points, 1,176-point k-mesh for the density of states): 41 s on 16 vCPUs (AMD EPYC).", "Together these used 66 vCPU-minutes."]}}